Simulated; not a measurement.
{"step": "cyclo[CCCCCHCH]* → CCCHCHCC*", "face": "Ti₅Si₃(0001)", "about": "Part of a network of reactions for the thermal atomic layer deposition of Ti5Si3 on itself. The slab was cut from the crystal at rev-vdW-DF2's lattice (a = 7.444, c = 5.105 Å), and is 7.7 Å thick, with its lowest 53% of atoms held and Si and Ti outermost. In rev-vdW-DF2 it had the lowest surface energy of 13 endings of 3 low-index faces that aren't polar, each in its smallest cell, at chemical potentials midway between those of the film's equilibria with its two neighbouring solids. It's a magnet in rev-vdW-DF2, with up to 0.3 μB on an atom, and the learned potentials that proposed its structures take no spin. In rev-vdW-DF2's tests of this slab with Cl, CO and an adatom, a finer k-mesh than the energies' moved an energy of adsorption by up to 0.005 eV (0.2%), and more held layers by 0.08 eV (3.8%), where the percentages are of those energies' mean size. The moments lie in the slab's held underside, and the calculated crystal has none. They vary by a few μB a cell with the method and the k-mesh, at little cost in energy. r²SCAN+rVV10 would make the clean slab a stronger magnet, and 10 meV an atom lower than without spin, but that state isn't used.", "method": "Plane-wave PAW DFT in our DFT code. rev-vdW-DF2 made the structures and vibrations, from starts that learned potentials proposed, and r²SCAN+rVV10, optB88-vdW and RPBE are single points on those structures. optB88-vdW is close kin to rev-vdW-DF2, so their agreement shows little, and RPBE has no dispersion, so it binds large fragments too weakly. A star marks what is adsorbed. Each fragment is alone in its cell on a clean face, where a film that grows is crowded and rough. Energies are electronic, with no zero-point energy unless they say so. The slab is Ti54Si36, with its lowest 48 atoms held, in a cell of 1.44 nm² by 25 Å, with a dipole correction. Its k-mesh is 2×2 shifted for structures and 3×3 shifted for energies, which are extrapolated from a Gaussian smearing of 0.2 eV. Each energy had a search for lower electronic states. rev-vdW-DF2's also tested for a magnet, and the other methods have spin only where it found one. Wavenumbers are with the slab held still, so by the reduced mass the stretch of a bond to one of its atoms is too low, by up to about half where that atom is much the lighter. Reactants and products are each at their lowest found, and apart, from runs that aren't among those timed here. Atoms count as bonded within 1.22 times the sum of their covalent radii plus 0.1 Å, and hollows of different stacking aren't told apart.", "search": "The learned potential PET-MAD began 18 scans and 40 guesses with the bonds half made, and refined the lowest, which it also tried at 24 other places. Another learned potential climbed from 32 copies of the lowest tops. DFT tried 1 of the lowest paths, and a lower one may exist. Moves between sites and conformers are taken to be faster than the step. One calculator jumped between all these structures, which is the likely cause of any warning on its trajectory's energy.", "known_errors": ["Against 15 barriers of small molecules on Ru, Rh, Ir and NiAl, derived from measurements (three are those of functionals that match molecular beams, one of them RPBE), the mean absolute error was 0.41 eV (46% of the mean size) in rev-vdW-DF2, 0.50 (55%) in r²SCAN+rVV10, 0.35 (39%) in optB88-vdW and 0.16 (18%) in RPBE. On average rev-vdW-DF2 put the 7 from the gas 0.56 eV (77%) too low, the 5 splittings on the surface 0.29 eV (31%) too low and the 3 recombinations 0.28 eV (22%) too high. In rev-vdW-DF2, 29 differences between them of over 0.2 eV (0.87 on average) were 58% off, and 86% had the right sign. So rev-vdW-DF2 missed our pass mark (0.2 eV and 25%, with differences under 50% off and 85% right in sign). RPBE met it. Trends between faces are barely tested. No measured case had a halogen, a precursor or a large ligand, or was on Mo or a silicide.", "A random 162 steps were searched again on PET-MAD alone, about three times as hard and from another seed. In rev-vdW-DF2 its top was over 0.1 eV lower (about 14% of a typical barrier) in 24, and that much higher in 11. Only 10 of the lower ones were converged saddles that lead to the products, and those were at most 0.5 eV lower.", "As a test of the program alone, VASP made r²SCAN+rVV10 single points on the same structures for 1099 steps of smaller fragments without spin. Its barriers differed from our DFT code's by a mean 0.004 eV (0.6% of their mean size), and by at most 0.03."], "outcome": "The top is a saddle that was converged on DFT's forces, with a negative curvature along its mode. DFT relaxations from its two sides gave the structures before and after it. Those could stop at 0.05 eV/Å, so either may be a shelf and no true minimum.", "top_above_the_reactants_eV": {"rev-vdW-DF2": 1.1, "r²SCAN+rVV10": 1.13, "optB88-vdW": 0.97, "RPBE": 1.0, "range": "0.16 eV, 15% of their mean size (0.16 eV without RPBE)"}, "reaction_energy_eV": {"rev-vdW-DF2": -0.5, "r²SCAN+rVV10": -0.56, "optB88-vdW": -0.5, "RPBE": -0.43, "range": "0.13 eV, 26% of their mean size (0.06 eV without RPBE)", "signs": "agree"}, "rates": {"about": "By transition-state theory, at kT/h over the highest in free energy of the top and the two sides, with no tunnelling, diffusion or count of equivalent paths. Where two fragments meet, a constant is per site, and is to be multiplied by both coverages. The adsorbate's atoms vibrate harmonically on a rigid slab, with imaginary modes and those under 50 cm⁻¹ raised to that, which understates the entropy of what is loosely bound.", "°C": [200, 300, 400], "forward": {"rev-vdW-DF2_zero_point_change_to_the_top_eV": -0.07, "rev-vdW-DF2_prefactor_over_the_top_at_300_°C_per_s": "2.9e+13", "log10_rate_constant_per_s": {"rev-vdW-DF2": [2.3, 4.4, 5.8], "r²SCAN+rVV10": [2.0, 4.1, 5.6], "optB88-vdW": [3.7, 5.5, 6.8], "RPBE": [3.4, 5.2, 6.5], "range": [1.7, 1.4, 1.2], "range_without_RPBE": [1.7, 1.4, 1.2]}}, "backward": {"rev-vdW-DF2_zero_point_change_to_the_top_eV": 0.0, "rev-vdW-DF2_prefactor_over_the_top_at_300_°C_per_s": "1.3e+13", "log10_rate_constant_per_s": {"rev-vdW-DF2": [-4.0, -0.9, 1.2], "r²SCAN+rVV10": [-4.9, -1.8, 0.5], "optB88-vdW": [-2.6, 0.2, 2.1], "RPBE": [-2.2, 0.5, 2.4], "range": [2.7, 2.3, 1.9], "range_without_RPBE": [2.3, 2.0, 1.6]}}}, "in_rev-vdW-DF2": {"apart": {"cyclo[CCCCCHCH]*": "C to 3 Ti; C to 1 Si and 2 Ti (×2); C to 1 Si and 1 Ti; C to 1 Ti (×2)", "CCCHCHCC*": "C to 1 Si and 2 Ti (×3); C to 1 Ti (×2); C to 3 Ti"}, "along_the_path": {"before": {"eV_against_the_top_on_the_structures_mesh": -1.12, "parting_C1–C2_Å": 1.42, "bonded": "C to 3 Ti; C to 1 Si and 2 Ti (×2); C to 1 Si and 1 Ti; C to 1 Ti (×2)"}, "top": {"eV_against_the_top_on_the_structures_mesh": 0.0, "parting_C1–C2_Å": 2.54, "bonded": "C to 3 Ti; C to 1 Si and 2 Ti (×2); C to 1 Ti (×3)"}, "after": {"eV_against_the_top_on_the_structures_mesh": -1.17, "parting_C1–C2_Å": 4.37, "bonded": "C to 3 Ti; C to 2 Si and 2 Ti; C to 1 Si and 2 Ti; C to 1 Ti (×2); C to 2 Ti"}}, "at_the_top": {"bonds_to_the_slab_Å": {"C1–Ti(s)": [1.97, 2.09, 2.37], "C2–Si(s)": [1.84], "C2–Ti(s)": [2.29, 2.58], "C3–Ti(s)": [2.29], "C4–Ti(s)": [2.47], "C6–Ti(s)": [2.41], "C8–Ti(s)": [2.17, 2.26], "C8–Si(s)": [2.41]}, "own_bonds_Å": {"C2–C3": 1.27, "C3–C4": 1.38, "C4–H5": 1.09, "C4–C6": 1.43, "C6–H7": 1.09, "C1–C8": 1.36, "C6–C8": 1.42}, "bader_charge_e": -2.53, "bader_charges_e": {"C1": -0.85, "C2": -0.83, "C3": -0.32, "C4": -0.03, "H5": 0.07, "C6": -0.08, "H7": 0.05, "C8": -0.54}, "work_function_eV": {"clean": 4.54, "with_it": 4.44}, "d_band_centre_of_the_bonded_atoms_when_clean_eV": 0.95, "moment_of_the_cell_μB": {"clean": 2.07, "with_it": 2.19}, "largest_move_of_a_slab_atom_Å": 0.42, "wavenumbers_cm-1": "69i 149 194 217 297 345 388 430 463 491 505 547 760 769 849 971 1064 1133 1310 1349 1467 1820 3046 3065", "structure_Å": "C1 0.00 0.00 0.97; C2 1.94 -1.59 1.41; C3 1.18 -2.20 2.23; C4 -0.06 -2.63 2.64; H5 -0.20 -3.51 3.27; C6 -1.20 -1.89 2.20; H7 -2.19 -2.28 2.45; C8 -1.07 -0.72 1.41; Ti(s) 0.11 -2.24 0.21; Ti(s) -1.60 0.56 -0.26; Ti(s) 1.61 0.52 -0.04; Si(s) 2.77 -1.86 -0.21; Si(s) -2.52 -1.79 -0.18"}}, "doubts": ["Some of these results are doubtful; see the notes after them."], "notes_on_the_results": {"doubts": ["cyclo[CCCCCHCH]* has no spin in r²SCAN+rVV10, which would make the slab a stronger magnet. Its energy includes rev-vdW-DF2's change with spin less the clean slab's, of -0.01 eV.", "cyclo[CCCCCHCH]* had the program's warning on its electronic state: unconfirmed state.", "CCCHCHCC* has no spin in r²SCAN+rVV10, which would make the slab a stronger magnet. Its energy includes rev-vdW-DF2's change with spin less the clean slab's, of 0.00 eV.", "CCCHCHCC* had the program's warning on its electronic state: unconfirmed state.", "The top has no spin in r²SCAN+rVV10, which would make the slab a stronger magnet. Its energy includes rev-vdW-DF2's change with spin less the clean slab's, of -0.02 eV.", "The top had the program's warning on its electronic state: unconfirmed state."]}, "run_times": ["a search for a fragment's poses with the learned potential PET-MAD (98 atoms): 536 s on 16 vCPUs (AMD EPYC).", "a search for a step's saddles with the learned potential PET-MAD (98 atoms): 2,207 s on 16 vCPUs (Intel Xeon).", "rev-vdW-DF2 search for a saddle and its ends in our DFT code, with the learned potential PET-MAD choosing the steps (98 atoms): 5,643 s on 16 vCPUs (Intel Xeon).", "rev-vdW-DF2 relaxation of a slab in our DFT code (90 atoms): 360 s on 16 vCPUs (AMD EPYC).", "rev-vdW-DF2 single point on a slab in our DFT code, with a search for lower electronic states, 5 runs (90 to 98 atoms): 38 to 9,352 s each on 16 vCPUs (AMD EPYC, Intel Xeon).", "r²SCAN+rVV10 single point on a slab in our DFT code, with a search for lower electronic states, 2 runs (90 to 98 atoms): 173 to 334 s each on 16 vCPUs (AMD EPYC, Intel Xeon).", "optB88-vdW single point on a slab in our DFT code, with a search for lower electronic states, 2 runs (90 to 98 atoms): 820 to 889 s each on 16 vCPUs (AMD EPYC).", "RPBE single point on a slab in our DFT code, with a search for lower electronic states, 2 runs (90 to 98 atoms): 997 to 1,175 s each on 16 vCPUs (AMD EPYC).", "searches for saddles and their ends with a learned potential, and not DFT (98 atoms): 36 s on one shared H100.", "rev-vdW-DF2 force constants of an adsorbate by finite differences in our DFT code, 2 runs (98 atoms): 1,073 to 2,732 s each on 16 vCPUs (AMD EPYC, Intel Xeon)."]}